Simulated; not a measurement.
{"step": "CHCCC* → CHC* + C2*", "face": "Ru(0001)", "about": "Part of a network of reactions for the thermal atomic layer deposition of Ru on itself. The slab was cut from the crystal at rev-vdW-DF2's lattice (a = 2.711, c = 4.276 Å), and is 6.4 Å thick, with its lowest 50% of atoms held. In rev-vdW-DF2's tests of this slab with Cl, CO and an adatom, a finer k-mesh than the energies' moved an energy of adsorption by up to 0.01 eV (0.5%), a wider cell (where the site was the same) by 0.01 eV (0.6%), and more held layers by 0.07 eV (3.3%), where the percentages are of those energies' mean size.", "method": "Plane-wave PAW DFT in our DFT code. rev-vdW-DF2 made the structures and vibrations, from starts that learned potentials proposed, and r²SCAN+rVV10, optB88-vdW and RPBE are single points on those structures. optB88-vdW is close kin to rev-vdW-DF2, so their agreement shows little, and RPBE has no dispersion, so it binds large fragments too weakly. A star marks what is adsorbed. Each fragment is alone in its cell on a clean face, where a film that grows is crowded and rough. Energies are electronic, with no zero-point energy unless they say so. The slab is Ru64, with its lowest 32 atoms held, in a cell of 1.02 nm² by 22.5 Å, with a dipole correction. Its k-mesh is 2×2 shifted for structures and 3×3 shifted for energies, which are extrapolated from a Gaussian smearing of 0.2 eV. Each energy had a search for lower electronic states. rev-vdW-DF2's also tested for a magnet, and the other methods have spin only where it found one. Wavenumbers are with the slab held still, so by the reduced mass the stretch of a bond to one of its atoms is too low, by up to about half where that atom is much the lighter. Reactants and products are each at their lowest found, and apart, from runs that aren't among those timed here. Atoms count as bonded within 1.22 times the sum of their covalent radii plus 0.1 Å, and hollows of different stacking aren't told apart.", "search": "The learned potential PET-MAD began 18 scans and 40 guesses with the bonds half made, and refined the lowest, which it also tried at 24 other places. Another learned potential climbed from 32 copies of the lowest tops. DFT tried 3 of the lowest paths, and a lower one may exist. Moves between sites and conformers are taken to be faster than the step. One calculator jumped between all these structures, which is the likely cause of any warning on its trajectory's energy.", "known_errors": ["Against 15 barriers of small molecules on Ru, Rh, Ir and NiAl, derived from measurements (three are those of functionals that match molecular beams, one of them RPBE), the mean absolute error was 0.41 eV (46% of the mean size) in rev-vdW-DF2, 0.50 (55%) in r²SCAN+rVV10, 0.35 (39%) in optB88-vdW and 0.16 (18%) in RPBE. On average rev-vdW-DF2 put the 7 from the gas 0.56 eV (77%) too low, the 5 splittings on the surface 0.29 eV (31%) too low and the 3 recombinations 0.28 eV (22%) too high. In rev-vdW-DF2, 29 differences between them of over 0.2 eV (0.87 on average) were 58% off, and 86% had the right sign. So rev-vdW-DF2 missed our pass mark (0.2 eV and 25%, with differences under 50% off and 85% right in sign). RPBE met it. Trends between faces are barely tested. No measured case had a halogen, a precursor or a large ligand, or was on Mo or a silicide.", "A random 162 steps were searched again on PET-MAD alone, about three times as hard and from another seed. In rev-vdW-DF2 its top was over 0.1 eV lower (about 14% of a typical barrier) in 24, and that much higher in 11. Only 10 of the lower ones were converged saddles that lead to the products, and those were at most 0.5 eV lower.", "As a test of the program alone, VASP made r²SCAN+rVV10 single points on the same structures for 1099 steps of smaller fragments without spin. Its barriers differed from our DFT code's by a mean 0.004 eV (0.6% of their mean size), and by at most 0.03."], "outcome": "The top is a saddle that was converged on DFT's forces, with a negative curvature along its mode. DFT relaxations from its two sides gave the structures before and after it. Those could stop at 0.05 eV/Å, so either may be a shelf and no true minimum.", "top_above_the_reactants_eV": {"rev-vdW-DF2": 1.25, "r²SCAN+rVV10": 1.27, "optB88-vdW": 1.34, "RPBE": 1.29, "range": "0.09 eV, 7% of their mean size (0.09 eV without RPBE)"}, "reaction_energy_eV": {"rev-vdW-DF2": -0.2, "r²SCAN+rVV10": -0.32, "optB88-vdW": -0.15, "RPBE": -0.18, "range": "0.17 eV, 80% of their mean size (0.17 eV without RPBE)", "signs": "agree"}, "rates": {"about": "By transition-state theory, at kT/h over the highest in free energy of the top and the two sides, with no tunnelling, diffusion or count of equivalent paths. Where two fragments meet, a constant is per site, and is to be multiplied by both coverages. The adsorbate's atoms vibrate harmonically on a rigid slab, with imaginary modes and those under 50 cm⁻¹ raised to that, which understates the entropy of what is loosely bound.", "°C": [200, 300, 400], "forward": {"rev-vdW-DF2_zero_point_change_to_the_top_eV": -0.07, "rev-vdW-DF2_prefactor_over_the_top_at_300_°C_per_s": "3.9e+12", "log10_rate_constant_per_s": {"rev-vdW-DF2": [-0.1, 2.2, 3.7], "r²SCAN+rVV10": [-0.2, 2.0, 3.6], "optB88-vdW": [-1.0, 1.4, 3.1], "RPBE": [-0.4, 1.9, 3.5], "range": [0.9, 0.8, 0.6], "range_without_RPBE": [0.9, 0.8, 0.6]}}, "backward": {"rev-vdW-DF2_zero_point_change_to_the_top_eV": -0.03, "rev-vdW-DF2_prefactor_over_the_top_at_300_°C_per_s": "8.4e+12", "log10_rate_constant_per_s": {"rev-vdW-DF2": [-2.3, 0.4, 2.3], "r²SCAN+rVV10": [-3.7, -0.8, 1.3], "optB88-vdW": [-2.7, 0.1, 2.0], "RPBE": [-2.5, 0.2, 2.1], "range": [1.4, 1.2, 1.0], "range_without_RPBE": [1.4, 1.2, 1.0]}}}, "in_rev-vdW-DF2": {"apart": {"CHCCC*": "C to 3 Ru; C to 2 Ru (×3)", "CHC*": "C to 3 Ru (×2)", "C2*": "C to 3 Ru (×2)"}, "along_the_path": {"before": {"eV_against_the_top_on_the_structures_mesh": -0.88, "parting_C2–C3_Å": 1.42, "bonded": "C to 3 Ru; C to 2 Ru (×3)"}, "top": {"eV_against_the_top_on_the_structures_mesh": 0.0, "parting_C2–C3_Å": 1.91, "bonded": "C to 3 Ru (×4)"}, "after": {"eV_against_the_top_on_the_structures_mesh": -0.2, "parting_C2–C3_Å": 2.38, "bonded": "C to 3 Ru (×4)"}}, "at_the_top": {"bonds_to_the_slab_Å": {"C1–Ru(s)": [2.02, 2.12, 2.14], "C2–Ru(s)": [2.07, 2.15, 2.26], "C3–Ru(s)": [2.04, 2.04, 2.1], "C4–Ru(s)": [2.2, 2.21, 2.28]}, "own_bonds_Å": {"C1–C2": 1.38, "C2–C3": 1.91, "C3–C4": 1.4, "C4–H5": 1.09}, "bader_charge_e": -1.45, "bader_charges_e": {"C1": -0.45, "C2": -0.37, "C3": -0.41, "C4": -0.33, "H5": 0.11}, "work_function_eV": {"clean": 5.3, "with_it": 5.15}, "d_band_centre_of_the_bonded_atoms_when_clean_eV": -1.46, "largest_move_of_a_slab_atom_Å": 0.24, "wavenumbers_cm-1": "330i 238 292 322 362 403 441 451 473 503 711 893 1209 1229 3046", "structure_Å": "C1 0.00 0.00 1.37; C2 -0.09 -1.37 1.49; C3 1.55 -2.35 1.35; C4 2.72 -1.64 1.63; H5 3.08 -1.33 2.62; Ru(s) -1.44 -0.79 0.03; Ru(s) 1.52 -0.70 0.05; Ru(s) 0.06 1.59 0.12; Ru(s) 0.03 -3.12 0.23; Ru(s) 2.89 -3.17 0.06; Ru(s) 4.11 -0.78 0.04"}}, "run_times": ["a search for a fragment's poses with the learned potential PET-MAD (69 atoms): 233 s on 16 vCPUs (AMD EPYC).", "a search for a step's saddles with the learned potential PET-MAD (69 atoms): 527 s on 16 vCPUs (AMD EPYC).", "rev-vdW-DF2 search for a saddle and its ends in our DFT code, with the learned potential PET-MAD choosing the steps, 2 runs (69 atoms): 427 to 451 s each on 16 vCPUs (AMD EPYC).", "rev-vdW-DF2 relaxation of a slab in our DFT code (64 atoms): 29 s on 16 vCPUs (AMD EPYC).", "rev-vdW-DF2 single point on a slab in our DFT code, with a search for lower electronic states, 3 runs (64 to 69 atoms): 16 to 310 s each on 16 vCPUs (AMD EPYC).", "r²SCAN+rVV10 single point on a slab in our DFT code, with a search for lower electronic states, 2 runs (64 to 69 atoms): 130 to 135 s each on 16 vCPUs (AMD EPYC).", "optB88-vdW single point on a slab in our DFT code, with a search for lower electronic states, 2 runs (64 to 69 atoms): 32 to 54 s each on 16 vCPUs (AMD EPYC).", "RPBE single point on a slab in our DFT code, with a search for lower electronic states, 2 runs (64 to 69 atoms): 24 to 33 s each on 16 vCPUs (AMD EPYC).", "searches for saddles and their ends with a learned potential, and not DFT (69 atoms): 13 s on one shared H100.", "rev-vdW-DF2 force constants of an adsorbate by finite differences in our DFT code (69 atoms): 557 s on 16 vCPUs (Intel Xeon)."]}